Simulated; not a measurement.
{"formula": "C14H10CdN6O6", "space_group": "C2/c", "property": "refractive index and optical absorption", "method": {"name": "r²SCAN+rVV10 by independent particles, moved to HSE06's gap, without excitons, local fields, phonons or spin–orbit coupling", "program": "dft", "known_error": "In our tests on 54 crystals with direct gaps over 1.2 eV, it missed the refractive index measured below the gap by 3% on average, while Abbe numbers were about a quarter too high, and absorption near the edge was often only half the measured."}, "notes": ["Local fields would lower the index and the absorption most for light polarised perpendicular to its chains.", "The onsets share the error of HSE06's gap. In our tests on 150 semiconductors to which it gave 1 to 4 eV, HSE06 missed the measured gap by 0.3 eV on average, and was up to about 1 eV too narrow in ionic ones.", "Coordinates of k are in the reciprocal axes of the conventional cell.", "The remaining notes are on the crystal's structure and ground state.", "The gap in r²SCAN+rVV10 is typically 20 to 30% too narrow, by our tests."], "values": {"refractive_index_at_long_wavelengths": 1.82, "electronic_permittivity": 3.32, "refractive_index_at_589_nm": 1.91, "refractive_index_at_589_nm_by_polarisation": {"along b": 1.72, "at 4° from c": 1.77, "nearly perpendicular to the bc plane": 2.19}, "birefringence_at_long_wavelengths": 0.378, "birefringence_at_589_nm": 0.478, "abbe_number": 11, "onset_of_direct_absorption_at_1_per_μm_eV": 3.29, "onset_above_band_gap_eV": 0.02, "onset_of_direct_absorption_at_10_per_μm_eV": 3.34, "direct_absorption_at_589_nm_per_μm": 0, "efficiency_of_an_ideal_solar_cell_0.5_μm_thick_by_direct_absorption_percent": 1.7}, "structure": {"cell": {"a": 11.602, "b": 11.758, "c": 11.922, "beta": 102.63}, "sites": [["Cd", "4e", 0, 0.1839, 0.25], ["C", "8f", 0.0173, 0.3294, 0.4833], ["C", "8f", 0.0187, 0.3781, 0.9232], ["C", "8f", 0.1392, 0.29, 0.4914], ["C", "8f", 0.1346, 0.4141, 0.9362], ["C", "8f", 0.1699, 0.3502, 0.1306], ["C", "8f", 0.2122, 0.4004, 0.0421], ["C", "8f", 0.23, 0.3126, 0.5866], ["O", "8f", 0.0181, 0.0066, 0.3734], ["O", "8f", 0.1386, 0.0919, 0.6182], ["O", "8f", 0.1557, 0.0757, 0.1964], ["N", "8f", 0.0583, 0.3153, 0.1184], ["N", "8f", 0.0918, 0.0054, 0.6458], ["N", "8f", 0.1621, 0.2278, 0.405], ["H", "8f", 0.043, 0.3871, 0.6587], ["H", "8f", 0.166, 0.4522, 0.8657], ["H", "8f", 0.217, 0.3646, 0.6576], ["H", "8f", 0.1964, 0.0726, 0.9439], ["H", "8f", 0.2273, 0.3382, 0.2148]], "relaxed_in": "r²SCAN+rVV10", "starting_structure": "a measured one from the Crystallography Open Database"}, "ground_state": {"method": "r²SCAN+rVV10", "program": "dft", "energy_above_hull_meV_per_atom": 427, "magnetic_order": "none"}, "notes_on_the_results": {"notes": ["Every transition is moved up by 0.93 eV, which makes the least direct gap 3.29 eV, as in HSE06. The band gap in HSE06 is 3.26 eV, and without phonons nothing is absorbed between the two.", "The transition across r²SCAN+rVV10's least direct gap, at the zone-boundary point k = (0.5, 0.5, −0.5), is forbidden or nearly so: its Kane energy 2|p|²/m is under 0.01 eV. The first transition at that point whose mean Kane energy is 1 eV or more lies 0.43 eV higher. But absorption is strong just above that gap, so the transition across the least direct gap doesn't describe the edge.", "Some polarisation reaches 1 per μm at 3.29 eV, and at 4.56 eV all of them do, a spread of 1.28 eV. The first polarisation lies along a and the last along b, 90° apart. In between, the strongest absorption falls back to 0.00 per μm, at 3.59 eV.", "Up to 10 eV, the mean ε₂, smoothed by 0.1 eV, has 5 peaks, of which the lowest in energy and the most prominent are 0.59 at 3.4 eV, 6.4 at 3.9 eV, 0.86 at 4.7 eV and 5.6 at 6.7 eV."]}, "run_times": {"this_property": ["HSE06 single point with band energies (74 atoms, 16 k-points, bands at 3 k-points): 41 s on 32 vCPUs (AMD EPYC).", "r²SCAN+rVV10 single point with independent-particle optics (74 atoms, 24 k-points, 12-point k-mesh for the optics, 338 bands, k·p interpolation between the k-points): 48 s on 16 vCPUs (AMD EPYC).", "r²SCAN+rVV10 single point with independent-particle optics (74 atoms, 24 k-points, 1 k-point for the optics, 97 empty bands): 47 s on 16 vCPUs (AMD EPYC).", "Together these used 47 vCPU-minutes."]}}